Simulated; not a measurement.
{"formula": "NdPt3B", "space_group": "P4mm", "property": "optical response and colour of a metal", "method": {"name": "r²SCAN", "program": "our DFT code", "known_error": "In our tests on 21 metals, its reflectance near 633 nm missed the measured one by 4 percentage points in the median, but by 19 to 28 in copper, TiN and AuAl₂, and in an earlier test by 38 in VN."}, "notes": ["The spectrum is that of independent particles, without local fields or spin–orbit coupling. The free electrons' damping isn't calculated, but taken as 0.1 eV. The transitions between bands are smeared by 0.1 eV, and their lifetimes, which would smooth peaks and dips, are left out.", "A reflectance is a flat surface's at normal incidence, and the colour is that of its mirror reflection in daylight. They and ε are means over polarisations. The film is free-standing and has that mean ε, and the sunlight is AM1.5G. The sphere is far smaller than the wavelength, and a value for a range is a mean over photon energy.", "The 4f electrons of Nd are held in the core, so every transition from or to them is missing.", "The lowest plasmon is taken as the first energy at which ε₁ rises through zero with an ε₂ under 2, or under 5 if that zero is sharp. The strongest peak of energy loss can lie far higher. Over 8 eV ε₁ often grazes zero, so the plasmon can be many eV wide, and another zero could have counted. Its energy hasn't been tested against measurement.", "The remaining notes are on the crystal's structure and ground state.", "Nd is calculated as trivalent, with its 4f electrons held in the core, so their moment and levels are left out. Its PAW file is pslibrary's, regenerated with an added f projector that was set by agreement with VASP.", "The ground state's values with spin–orbit coupling are our DFT code's without it, plus the changes that VASP finds in r²SCAN, since our DFT code can't add it with our PAW files that hold 4f electrons in the core."], "values": {"unscreened_plasma_energy_of_free_electrons_eV": 3.81, "least_unscreened_plasma_energy_over_polarisations_eV": 3.76, "polarisation_of_plasmon_and_onset": "none, as they are those of the mean ε", "lowest_plasmon_eV": 14.63, "interband_onset_eV": null, "reflectance_percent": {"450 nm": 57, "550 nm": 59, "633 nm": 63, "650 nm": 62}, "permittivity_at_633_nm": {"ε1": 2.4, "ε2": 36}, "interband_ε2": {"0.5 eV": 10, "0.75 eV": 20, "1 eV": 34, "1.25 eV": 38, "1.5 eV": 36, "2 eV": 35, "3 eV": 17, "5 eV": 6.9}, "colour_CIELAB": {"L*": 82, "a*": 3, "b*": 3, "C*": 4}, "sunlight_absorbed_by_an_opaque_piece_percent": 41, "daylight_through_a_10_nm_film_percent": 16, "width_of_hyperbolic_range_eV": 0.0, "absorption_of_a_small_sphere_in_water_um2_per_um3": {"400 to 700 nm": 12, "700 to 1350 nm": 2.9}, "mean_interband_ε2_from_800_to_2500_nm": 29}, "structure": {"cell": {"a": 4.02, "c": 5.079}, "sites": [["Nd", "1a", 0, 0, 0], ["Pt", "1b", 0.5, 0.5, 0.1162], ["Pt", "2c", 0.5, 0, 0.5168], ["B", "1b", 0.5, 0.5, 0.704]], "relaxed_in": "r²SCAN", "starting_structure": "a measured one from the Crystallography Open Database"}, "ground_state": {"method": "r²SCAN", "program": "our DFT code", "energy_above_hull_meV_per_atom": 0, "magnetic_order_without_4f_moments": "none"}, "notes_on_the_results": {"notes": ["The free electrons' plasma energy is 3.81 eV (3.8 across c and 3.9 along c). The mean ε₁ first rises through zero at 0.55 eV, but with an ε₂ of 20 that is too damped to count as a plasmon. The lowest zero that is sharp, or has little loss, is the plasmon at 14.63 eV.", "Up to 8 eV, the mean ε₂ of the transitions between bands has a local peak of 38 at 1.3 eV. It is already over 1 at 0.3 eV, the lowest energy that is looked at, so no onset is given. A clear window, in which it stays under 1 just above the plasmon, is looked for only where the plasmon lies under 5 eV.", "At 633 nm, by axis, ε is 7.0 + 42i across c and −6.7 + 24i along c.", "The absorption of a small sphere of it in water has no strong, clear peak between 0.5 and 5 eV, but rises to 75 μm² per μm³ by 5 eV. The sphere's plasmon needs ε₁ near −3.5 and a small ε₂.", "From 5.40 eV to 6.54 eV, ε₁ is negative for one polarisation and positive for another, and that is the widest of several such stretches. But to count as hyperbolic it has to be larger in size than ε₂ in both, and no such range is 0.05 eV wide. Within that stretch it comes nearest at 6.06 eV, where ε is −0.75 + 5.2i across c and 0.78 + 5.4i along c."]}, "run_times": {"this_property": ["Our DFT code, r²SCAN single point with independent-particle optics (5 atoms, 720 k-points, 46 empty bands): 9.1 min on 4 vCPUs (AMD EPYC)."]}}